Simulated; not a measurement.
{"formula": "Mg3Pt4Al", "space_group": "P4/mmm", "property": "electric field gradients and quadrupole couplings", "method": {"name": "r²SCAN", "program": "dft", "known_error": "These runs use's own PAW data, which differ from the ground state's."}, "notes": ["The gradients are for atoms at rest. Vzz is the tensor's principal value of largest size. A coupling is the size of eQVzz/h, for the isotope's tabulated quadrupole moment Q (Stone, IAEA, INDC(NDS)-0833, 2021). A site's number counts its element's sites in the structure's order.", "Spin–orbit coupling is left out, which can move the gradients at and beside Pt. In our tests it moved some heavy elements' by next to nothing, and Bi's in Bi₂Se₃ by over half."], "caution": "Some of these results are doubtful; see the notes after them.", "values": {"sites": {"Mg1": {"Vzz_1e21_V_per_m2": -0.8, "asymmetry": 0.0, "isotope": "25Mg", "quadrupole_coupling_size_MHz": 3.84, "highest_NQR_line_MHz": 1.15}, "Mg2": {"Vzz_1e21_V_per_m2": -0.65, "asymmetry": 0.0, "isotope": "25Mg", "quadrupole_coupling_size_MHz": 3.15, "highest_NQR_line_MHz": 0.944}, "Pt1": {"Vzz_1e21_V_per_m2": 24.9, "asymmetry": 0.0, "Vzz_axis": "along c"}, "Pt2": {"Vzz_1e21_V_per_m2": 7.19, "asymmetry": 0.0, "Vzz_axis": "along c"}, "Al": {"Vzz_1e21_V_per_m2": -0.36, "asymmetry": 0.0, "isotope": "27Al", "quadrupole_coupling_size_MHz": 1.27, "highest_NQR_line_MHz": 0.382}}}, "structure": {"cell": {"a": 2.938, "c": 14.108}, "sites": [["Mg", "1a", 0, 0, 0], ["Mg", "2g", 0, 0, 0.2518], ["Pt", "2h", 0.5, 0.5, 0.1263], ["Pt", "2h", 0.5, 0.5, 0.3883], ["Al", "1b", 0, 0, 0.5]], "relaxed_in": "r²SCAN", "starting_structure": "a calculated one from the Alexandria database"}, "ground_state": {"method": "r²SCAN", "program": "dft", "energy_above_hull_meV_per_atom": 9, "magnetic_order": "none"}, "notes_on_the_results": {"notes": ["By Löwdin's projections in the DFT code, Pt1's d orbitals hold 9.40 electrons, and dxy + dx²−y² − (dxz + dyz)/2 − dz² is −0.08, with z along the axis of Vzz; Pt2's d orbitals hold 9.20 electrons, and dxy + dx²−y² − (dxz + dyz)/2 − dz² is −0.09, with z along the axis of Vzz. These counts move charge from anions to cations, so they compare only between sites with like neighbours, and to about 0.03 electron. A positive imbalance makes Vzz more positive, but uneven p orbitals, which aren't counted, often outweigh it.", "The gradient at Pt1 and Pt2 is what is left of large parts that cancel.", "At Mg1, Mg2 and Al, a coarser mesh of k-points may change the gradient by up to a quarter, or by 0.04 × 10²¹ V/m² where it is small.", "We haven't compared a gradient at Pt1 and Pt2 with measurement, so the known error doesn't cover it."]}, "run_times": {"this_property": ["r²SCAN single point with electric field gradients (8 atoms, 3,136 k-points): 2.0 min on 4 vCPUs (Intel Xeon).", "r²SCAN single point with electric field gradients on a coarser k-mesh as a check (8 atoms, 1,452 k-points): 49 s on 4 vCPUs (Intel Xeon).", "r²SCAN single point (8 atoms, 864 k-points): 19 s on 4 vCPUs (AMD EPYC).", "Together these used 13 vCPU-minutes."]}}